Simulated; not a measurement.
{"material": "amorphous Zr₁O₁.₇₁N₀.₁₉ on GaAs", "family": "amorphous insulators on silicon, germanium and other cubic channels", "design": {"channel": "GaAs", "host": "Zr", "guest": null, "share": 0.5, "nitrogen": 0.1}, "what": "one periodic stack of amorphous Zr₁O₁.₇₁N₀.₁₉ and GaAs(001), with two interfaces", "formula": "Ga48Zr44As40N10O85", "method": "A stack is periodic, with two abrupt interfaces on GaAs(001), and has no native oxide, interlayer, hydrogen or fixed charge. Both of the channel's faces end in Ga. The insulator has just enough extra anions to take the electrons of the faces' cut bonds. The insulator was melted and quenched between the faces by the learned potential PET-MAD, with every mass set to 25 u, under restraints that keep the channel whole, its back bonds free of anions, the anions apart and the film unpolarised. Then r²SCAN relaxed it for up to about eight steps at one k-point, with the channel's inner planes held, and lined up the two sides by the potentials at their atoms. The insulator's edges are medians over 6 cells of the glass alone, which PET-MAD quenched and r²SCAN relaxed. They are from PBE0 with 1/ε∞ of exact exchange, in one snapshot of PET-MAD's zero-point and 300 K vibrations. The channel's edges are HSE06's at r²SCAN's lattice, with the valence edge raised as spin–orbit coupling raises r²SCAN's. The code is our DFT code, but for the channel's lattice and spin–orbit shift and the glass's ε∞, which are VASP's.", "check_against_measurements": {"summary": "This method failed its check, against internal photoemission from one group on 12 channels and photoemission from seven groups on silicon. Between channels, a change in the insulator's conduction edge over the channel's valence edge was 0.68 eV off (root mean square), where 0.5 was allowed and predicting no change gives 0.70. A change of insulator was 0.69 eV off for electrons, against 0.64, and 0.87 for holes, against 0.92. Without silica, both were about twice as far off as predicting no change. Against internal photoemission, the conduction edges of insulators other than silica lay 0.5 eV too low on silicon, on average, and 0.5 eV too high on germanium. Barriers for holes were 0.7 eV too high on average, and Al₂O₃'s and HfO₂'s on silicon 0.9 to 2.3 eV too high. Nine of the alloy channels weren't compared, SiGe among them. The channel's gap, which the barrier for electrons subtracts, is unchecked, as are the density, the permittivity and the bonds.", "properties": {}}, "caveats": ["The potential feels no long-range field, and it sets where the ions near the interface end up, and so the interface's dipole. Melting eight pairs again in r²SCAN moved their mean barriers by up to 0.7 eV, and the standard errors leave that out.", "A stack has a gap if r²SCAN gives it over 0.3 eV at its one k-point. The others are averaged in, and the mean is unsound if they are the majority.", "By our own rule, a cell is partly crystallised if its cations' strongest Bragg peak is over half a perfect crystal's. Glassy ones have 0.15 to 0.4 of it, and some lie between.", "The hybrid's gaps of these glasses can miss those of real films by about 2 eV either way. Silica's is 9.9 eV against a measured 8.9 (Afanas'ev and Stesmans, 2000)."], "this_stack": {"electron_barrier_ev": 1.155, "hole_barrier_ev": 2.35, "r2scan_gap_at_one_k_point_ev": 1.438}, "mean_of_all_stacks": {"electron_barrier_ev": 1.154, "hole_barrier_ev": 2.352, "percent_with_a_gap": 100.0}, "partly_crystallised": false, "strongest_bragg_peak_of_the_cations": 0.427, "mean_atom_of_the_channel_faces": {"bonds_to_insulator_anions": 2.0, "bonds_to_insulator_cations": 0.0, "bonds_along_the_face": 0.0, "share_with_under_four_bonds": 0.125}, "largest_force_left_ev_angstrom": 0.047, "quench_ps": 13.8, "structure_from_learned_potential": {"lattice_angstrom": [[11.336, 0.0, 0.0], [0.0, 11.336, 0.0], [0.0, 0.0, 30.142]], "sites_fractional": [["Ga", 0.0006, 0.0092, 0.4638], ["Ga", 0.2877, 0.2919, 0.4751], ["Ga", 0.02, 0.5206, 0.4701], ["Ga", 0.2203, 0.7354, 0.4708], ["Ga", 0.5121, 0.0356, 0.4757], ["Ga", 0.7358, 0.2503, 0.4902], ["Ga", 0.5018, 0.5408, 0.4812], ["Ga", 0.7336, 0.7545, 0.4745], ["As", 0.131, 0.3764, 0.4254], ["As", 0.375, 0.1368, 0.4267], ["As", 0.119, 0.8724, 0.419], ["As", 0.374, 0.6355, 0.4257], ["As", 0.6262, 0.3853, 0.4335], ["As", 0.8598, 0.1355, 0.4266], ["As", 0.6144, 0.8832, 0.4271], ["As", 0.8751, 0.6358, 0.4261], ["Ga", 0.9991, 0.248, 0.3785], ["Ga", 0.2499, 0.001, 0.3762], ["Ga", 0.9951, 0.7488, 0.3742], ["Ga", 0.2547, 0.5026, 0.3779], ["Ga", 0.509, 0.2606, 0.3791], ["Ga", 0.7472, 0.0017, 0.3784], ["Ga", 0.4994, 0.7538, 0.3775], ["Ga", 0.7512, 0.5002, 0.3804], ["As", 0.125, 0.125, 0.3291], ["As", 0.375, 0.375, 0.3291], ["As", 0.125, 0.625, 0.3291], ["As", 0.375, 0.875, 0.3291], ["As", 0.625, 0.125, 0.3291], ["As", 0.875, 0.375, 0.3291], ["As", 0.625, 0.625, 0.3291], ["As", 0.875, 0.875, 0.3291], ["Ga", 0.0, 0.0, 0.2821], ["Ga", 0.25, 0.25, 0.2821], ["Ga", 0.0, 0.5, 0.2821], ["Ga", 0.25, 0.75, 0.2821], ["Ga", 0.5, 0.0, 0.2821], ["Ga", 0.75, 0.25, 0.2821], ["Ga", 0.5, 0.5, 0.2821], ["Ga", 0.75, 0.75, 0.2821], ["As", 0.125, 0.375, 0.2351], ["As", 0.375, 0.125, 0.2351], ["As", 0.125, 0.875, 0.2351], ["As", 0.375, 0.625, 0.2351], ["As", 0.625, 0.375, 0.2351], ["As", 0.875, 0.125, 0.2351], ["As", 0.625, 0.875, 0.2351], ["As", 0.875, 0.625, 0.2351], ["Ga", 0.0, 0.25, 0.188], ["Ga", 0.25, 0.0, 0.188], ["Ga", 0.0, 0.75, 0.188], ["Ga", 0.25, 0.5, 0.188], ["Ga", 0.5, 0.25, 0.188], ["Ga", 0.75, 0.0, 0.188], ["Ga", 0.5, 0.75, 0.188], ["Ga", 0.75, 0.5, 0.188], ["As", 0.125, 0.125, 0.141], ["As", 0.375, 0.375, 0.141], ["As", 0.125, 0.625, 0.141], ["As", 0.375, 0.875, 0.141], ["As", 0.625, 0.125, 0.141], ["As", 0.875, 0.375, 0.141], ["As", 0.625, 0.625, 0.141], ["As", 0.875, 0.875, 0.141], ["Ga", 0.0017, 0.0014, 0.0942], ["Ga", 0.2508, 0.2486, 0.093], ["Ga", 0.0072, 0.4981, 0.0934], ["Ga", 0.2474, 0.7478, 0.0912], ["Ga", 0.4969, 0.0057, 0.0945], ["Ga", 0.7498, 0.2443, 0.0933], ["Ga", 0.4988, 0.5042, 0.0937], ["Ga", 0.7473, 0.7488, 0.0956], ["As", 0.1327, 0.3723, 0.0434], ["As", 0.3815, 0.1309, 0.0444], ["As", 0.1167, 0.876, 0.0452], ["As", 0.3785, 0.6227, 0.0415], ["As", 0.6205, 0.3721, 0.0483], ["As", 0.8744, 0.1166, 0.0437], ["As", 0.6193, 0.8752, 0.0492], ["As", 0.8756, 0.6272, 0.0499], ["Ga", 0.9748, 0.2726, 0.0009], ["Ga", 0.2625, 0.9888, 0.0036], ["Ga", 0.9698, 0.7651, 0.9982], ["Ga", 0.2949, 0.4587, 0.9965], ["Ga", 0.5079, 0.2576, 0.9938], ["Ga", 0.7792, 0.9473, 0.0048], ["Ga", 0.4883, 0.7731, 0.9979], ["Ga", 0.7805, 0.4682, 0.0121], ["Zr", 0.1251, 0.1455, 0.9016], ["O", 0.7326, 0.1901, 0.7322], ["O", 0.223, 0.0383, 0.9461], ["O", 0.8408, 0.155, 0.6468], ["O", 0.9921, 0.2523, 0.8612], ["Zr", 0.2297, 0.0243, 0.5178], ["O", 0.8503, 0.3786, 0.769], ["O", 0.9457, 0.7153, 0.728], ["Zr", 0.6579, 0.1232, 0.6693], ["O", 0.2578, 0.012, 0.8599], ["Zr", 0.9842, 0.0572, 0.6326], ["O", 0.4765, 0.5495, 0.8807], ["Zr", 0.3663, 0.9437, 0.9114], ["O", 0.612, 0.1903, 0.9544], ["O", 0.1431, 0.1304, 0.6661], ["O", 0.7947, 0.7982, 0.8606], ["O", 0.6612, 0.124, 0.5959], ["O", 0.0337, 0.7329, 0.8717], ["O", 0.8608, 0.4388, 0.5979], ["N", 0.9436, 0.4349, 0.5166], ["Zr", 0.1799, 0.5387, 0.6777], ["Zr", 0.1434, 0.8709, 0.8508], ["Zr", 0.4281, 0.2865, 0.7727], ["Zr", 0.4225, 0.9705, 0.8067], ["O", 0.0633, 0.8893, 0.6196], ["O", 0.8697, 0.9689, 0.5889], ["O", 0.8058, 0.9092, 0.7796], ["O", 0.667, 0.3071, 0.6516], ["O", 0.5543, 0.4883, 0.6871], ["O", 0.168, 0.7332, 0.675], ["O", 0.1546, 0.9332, 0.7274], ["N", 0.7594, 0.5721, 0.8908], ["O", 0.0584, 0.4294, 0.7125], ["N", 0.6338, 0.7119, 0.7227], ["N", 0.3015, 0.1702, 0.7423], ["Zr", 0.7258, 0.0095, 0.5499], ["N", 0.8654, 0.3782, 0.9746], ["O", 0.5211, 0.1301, 0.7997], ["Zr", 0.2867, 0.0386, 0.6955], ["O", 0.3348, 0.9029, 0.652], ["Zr", 0.3137, 0.474, 0.5601], ["O", 0.3706, 0.1524, 0.6424], ["O", 0.8806, 0.0983, 0.7978], ["O", 0.6443, 0.9874, 0.7176], ["O", 0.3897, 0.8078, 0.5808], ["O", 0.3479, 0.6181, 0.7879], ["Zr", 0.9854, 0.9871, 0.7482], ["O", 0.7444, 0.3264, 0.8739], ["N", 0.6414, 0.6405, 0.5072], ["O", 0.8861, 0.6548, 0.5501], ["O", 0.7249, 0.0586, 0.8587], ["Zr", 0.6228, 0.4701, 0.8496], ["O", 0.2477, 0.0323, 0.5832], ["O", 0.9296, 0.9471, 0.6874], ["O", 0.0941, 0.7116, 0.5755], ["O", 0.0765, 0.6803, 0.9681], ["O", 0.5698, 0.7493, 0.9458], ["Zr", 0.1633, 0.272, 0.719], ["O", 0.2443, 0.5519, 0.8582], ["O", 0.1391, 0.6114, 0.4976], ["O", 0.3411, 0.3751, 0.8212], ["N", 0.3964, 0.7052, 0.7079], ["Zr", 0.6957, 0.7578, 0.7827], ["O", 0.1614, 0.6088, 0.7427], ["O", 0.0464, 0.9354, 0.5193], ["O", 0.6586, 0.576, 0.5938], ["O", 0.3765, 0.4136, 0.4991], ["O", 0.4312, 0.5984, 0.5413], ["Zr", 0.5493, 0.7135, 0.5685], ["Zr", 0.9789, 0.7692, 0.6679], ["Zr", 0.428, 0.3566, 0.6704], ["O", 0.5814, 0.9054, 0.7957], ["Zr", 0.3924, 0.6817, 0.8481], ["O", 0.2424, 0.2674, 0.8947], ["N", 0.5863, 0.4155, 0.7808], ["O", 0.0277, 0.577, 0.6456], ["Zr", 0.4343, 0.9807, 0.5947], ["O", 0.6906, 0.3532, 0.5406], ["N", 0.3421, 0.4229, 0.7286], ["Zr", 0.8986, 0.3615, 0.9077], ["Zr", 0.4888, 0.5803, 0.7445], ["O", 0.2719, 0.5905, 0.6167], ["O", 0.0917, 0.1351, 0.4875], ["O", 0.02, 0.8939, 0.804], ["O", 0.0214, 0.9956, 0.881], ["O", 0.0155, 0.224, 0.944], ["O", 0.5234, 0.2488, 0.7099], ["O", 0.3938, 0.9312, 0.7399], ["O", 0.2577, 0.7715, 0.8954], ["Zr", 0.7721, 0.2839, 0.598], ["Zr", 0.2357, 0.2216, 0.6056], ["O", 0.2726, 0.8279, 0.8054], ["O", 0.2394, 0.2338, 0.5337], ["Zr", 0.6878, 0.0577, 0.7763], ["Zr", 0.0135, 0.5428, 0.5775], ["Zr", 0.9063, 0.6203, 0.8501], ["O", 0.0509, 0.1913, 0.5902], ["O", 0.0001, 0.5058, 0.8952], ["Zr", 0.8701, 0.9608, 0.8463], ["O", 0.1397, 0.4112, 0.5696], ["Zr", 0.9615, 0.2628, 0.795], ["Zr", 0.9554, 0.8287, 0.5577], ["O", 0.5434, 0.9903, 0.6481], ["O", 0.5182, 0.3303, 0.8762], ["Zr", 0.7624, 0.5216, 0.5397], ["O", 0.4201, 0.0392, 0.5275], ["O", 0.6504, 0.1066, 0.4987], ["N", 0.8359, 0.8303, 0.9669], ["O", 0.129, 0.3244, 0.7855], ["Zr", 0.2081, 0.4881, 0.794], ["O", 0.5687, 0.7454, 0.637], ["O", 0.2685, 0.8605, 0.5047], ["O", 0.4037, 0.3597, 0.9664], ["O", 0.2274, 0.3512, 0.6586], ["O", 0.8085, 0.864, 0.5143], ["Zr", 0.03, 0.271, 0.5293], ["Zr", 0.3503, 0.4032, 0.8916], ["O", 0.594, 0.8956, 0.5616], ["Zr", 0.6959, 0.624, 0.6597], ["O", 0.0218, 0.5306, 0.8061], ["Zr", 0.2338, 0.7735, 0.613], ["Zr", 0.9381, 0.5416, 0.7439], ["O", 0.8096, 0.6187, 0.7938], ["Zr", 0.5183, 0.8416, 0.692], ["O", 0.253, 0.5056, 0.9404], ["O", 0.4759, 0.0661, 0.8928], ["O", 0.8551, 0.1943, 0.5371], ["O", 0.8304, 0.7255, 0.6389], ["Zr", 0.2562, 0.768, 0.7389], ["Zr", 0.1386, 0.6234, 0.9133], ["Zr", 0.6907, 0.3684, 0.7263], ["O", 0.3814, 0.8882, 0.9775], ["O", 0.5639, 0.6534, 0.8119], ["O", 0.0257, 0.1614, 0.7411], ["O", 0.7907, 0.5103, 0.7021], ["O", 0.4488, 0.8512, 0.8605], ["Zr", 0.7267, 0.7351, 0.9199], ["O", 0.3855, 0.3588, 0.5999], ["Zr", 0.6118, 0.181, 0.89]]}, "structure_after_r2scan": {"lattice_angstrom": [[11.336, 0.0, 0.0], [0.0, 11.336, 0.0], [0.0, 0.0, 30.142]], "sites_fractional": [["Ga", 0.0023, 0.0068, 0.462], ["Ga", 0.2875, 0.2877, 0.4736], ["Ga", 0.0187, 0.518, 0.4678], ["Ga", 0.2192, 0.7372, 0.4672], ["Ga", 0.5129, 0.0315, 0.4748], ["Ga", 0.7393, 0.2449, 0.4885], ["Ga", 0.5023, 0.5366, 0.4801], ["Ga", 0.7355, 0.7491, 0.4727], ["As", 0.1316, 0.3741, 0.424], ["As", 0.3771, 0.1349, 0.4255], ["As", 0.1169, 0.8723, 0.4163], ["As", 0.3749, 0.6336, 0.4249], ["As", 0.6257, 0.382, 0.433], ["As", 0.8604, 0.1332, 0.4256], ["As", 0.6147, 0.8802, 0.4265], ["As", 0.8739, 0.6327, 0.4243], ["Ga", 0.9995, 0.2472, 0.3782], ["Ga", 0.251, 0.0011, 0.3761], ["Ga", 0.9932, 0.7465, 0.3732], ["Ga", 0.2552, 0.5026, 0.3777], ["Ga", 0.5093, 0.2603, 0.3787], ["Ga", 0.7462, 0.9995, 0.3781], ["Ga", 0.4989, 0.7524, 0.3771], ["Ga", 0.749, 0.4981, 0.3798], ["As", 0.125, 0.125, 0.3291], ["As", 0.375, 0.375, 0.3291], ["As", 0.125, 0.625, 0.3291], ["As", 0.375, 0.875, 0.3291], ["As", 0.625, 0.125, 0.3291], ["As", 0.875, 0.375, 0.3291], ["As", 0.625, 0.625, 0.3291], ["As", 0.875, 0.875, 0.3291], ["Ga", 0.0, 0.0, 0.2821], ["Ga", 0.25, 0.25, 0.2821], ["Ga", 0.0, 0.5, 0.2821], ["Ga", 0.25, 0.75, 0.2821], ["Ga", 0.5, 0.0, 0.2821], ["Ga", 0.75, 0.25, 0.2821], ["Ga", 0.5, 0.5, 0.2821], ["Ga", 0.75, 0.75, 0.2821], ["As", 0.125, 0.375, 0.2351], ["As", 0.375, 0.125, 0.2351], ["As", 0.125, 0.875, 0.2351], ["As", 0.375, 0.625, 0.2351], ["As", 0.625, 0.375, 0.2351], ["As", 0.875, 0.125, 0.2351], ["As", 0.625, 0.875, 0.2351], ["As", 0.875, 0.625, 0.2351], ["Ga", 0.0, 0.25, 0.188], ["Ga", 0.25, 0.0, 0.188], ["Ga", 0.0, 0.75, 0.188], ["Ga", 0.25, 0.5, 0.188], ["Ga", 0.5, 0.25, 0.188], ["Ga", 0.75, 0.0, 0.188], ["Ga", 0.5, 0.75, 0.188], ["Ga", 0.75, 0.5, 0.188], ["As", 0.125, 0.125, 0.141], ["As", 0.375, 0.375, 0.141], ["As", 0.125, 0.625, 0.141], ["As", 0.375, 0.875, 0.141], ["As", 0.625, 0.125, 0.141], ["As", 0.875, 0.375, 0.141], ["As", 0.625, 0.625, 0.141], ["As", 0.875, 0.875, 0.141], ["Ga", 0.0026, 1.0, 0.0939], ["Ga", 0.2523, 0.2466, 0.0926], ["Ga", 0.0084, 0.4961, 0.093], ["Ga", 0.2485, 0.746, 0.0909], ["Ga", 0.4982, 0.0041, 0.094], ["Ga", 0.7512, 0.2429, 0.093], ["Ga", 0.4995, 0.5031, 0.0935], ["Ga", 0.7493, 0.7471, 0.0952], ["As", 0.1331, 0.3694, 0.0425], ["As", 0.3823, 0.1276, 0.0431], ["As", 0.1167, 0.8731, 0.0444], ["As", 0.3784, 0.6189, 0.0405], ["As", 0.6212, 0.3706, 0.0478], ["As", 0.8738, 0.113, 0.0429], ["As", 0.6196, 0.8713, 0.0485], ["As", 0.8766, 0.6247, 0.0487], ["Ga", 0.9749, 0.2687, 0.0002], ["Ga", 0.2634, 0.9835, 0.0023], ["Ga", 0.9713, 0.7625, 0.9969], ["Ga", 0.2972, 0.4528, 0.9951], ["Ga", 0.5113, 0.2534, 0.9931], ["Ga", 0.7783, 0.9431, 0.0032], ["Ga", 0.4899, 0.7678, 0.9967], ["Ga", 0.7809, 0.465, 0.0105], ["Zr", 0.1252, 0.1381, 0.9014], ["O", 0.7323, 0.1792, 0.7308], ["O", 0.2241, 0.0299, 0.9444], ["O", 0.845, 0.1452, 0.6443], ["O", 0.9926, 0.2445, 0.8601], ["Zr", 0.2318, 0.0219, 0.5159], ["O", 0.8499, 0.3681, 0.7671], ["O", 0.9478, 0.7058, 0.7265], ["Zr", 0.6634, 0.1114, 0.6671], ["O", 0.2641, 0.0036, 0.8579], ["Zr", 0.9875, 0.0488, 0.63], ["O", 0.4777, 0.5393, 0.8783], ["Zr", 0.3694, 0.935, 0.9105], ["O", 0.6199, 0.1883, 0.9549], ["O", 0.144, 0.1222, 0.6638], ["O", 0.797, 0.7911, 0.8595], ["O", 0.6665, 0.1162, 0.5939], ["O", 0.037, 0.7244, 0.8681], ["O", 0.8642, 0.431, 0.5961], ["N", 0.9426, 0.4311, 0.5141], ["Zr", 0.1798, 0.5286, 0.6762], ["Zr", 0.1452, 0.8649, 0.8494], ["Zr", 0.4279, 0.2765, 0.7716], ["Zr", 0.4201, 0.9594, 0.8045], ["O", 0.0621, 0.8779, 0.617], ["O", 0.8745, 0.9646, 0.5849], ["O", 0.8056, 0.8995, 0.7786], ["O", 0.6731, 0.2964, 0.6512], ["O", 0.5527, 0.4791, 0.6848], ["O", 0.1687, 0.7245, 0.6734], ["O", 0.1536, 0.9241, 0.7251], ["N", 0.7594, 0.5662, 0.889], ["O", 0.0555, 0.42, 0.7091], ["N", 0.6334, 0.7024, 0.7207], ["N", 0.3023, 0.1652, 0.7389], ["Zr", 0.7282, 0.0016, 0.5472], ["N", 0.8669, 0.3746, 0.9733], ["O", 0.5176, 0.1187, 0.7976], ["Zr", 0.2858, 0.0291, 0.694], ["O", 0.3365, 0.8955, 0.6496], ["Zr", 0.317, 0.4659, 0.559], ["O", 0.3729, 0.1446, 0.641], ["O", 0.8797, 0.0895, 0.7959], ["O", 0.6479, 0.9767, 0.7154], ["O", 0.3892, 0.801, 0.5778], ["O", 0.345, 0.612, 0.7861], ["Zr", 0.9836, 0.9785, 0.7463], ["O", 0.7465, 0.3206, 0.8723], ["N", 0.6435, 0.6342, 0.5049], ["O", 0.8877, 0.6497, 0.5484], ["O", 0.7256, 0.0516, 0.8577], ["Zr", 0.624, 0.4589, 0.8481], ["O", 0.249, 0.0268, 0.5814], ["O", 0.9311, 0.9388, 0.6848], ["O", 0.1003, 0.7038, 0.5718], ["O", 0.0749, 0.6777, 0.9652], ["O", 0.569, 0.744, 0.9437], ["Zr", 0.1602, 0.2632, 0.7168], ["O", 0.2458, 0.5432, 0.8568], ["O", 0.1355, 0.6139, 0.4922], ["O", 0.34, 0.365, 0.8197], ["N", 0.396, 0.6968, 0.7062], ["Zr", 0.6946, 0.7485, 0.781], ["O", 0.1603, 0.5975, 0.7407], ["O", 0.0519, 0.929, 0.5163], ["O", 0.6612, 0.5697, 0.5918], ["O", 0.3761, 0.4106, 0.4967], ["O", 0.4339, 0.5908, 0.5399], ["Zr", 0.5505, 0.7076, 0.567], ["Zr", 0.9789, 0.7607, 0.6664], ["Zr", 0.4264, 0.3462, 0.6694], ["O", 0.5802, 0.8953, 0.7924], ["Zr", 0.3934, 0.6729, 0.8465], ["O", 0.2436, 0.2591, 0.8932], ["N", 0.5852, 0.4067, 0.7793], ["O", 0.0297, 0.5714, 0.6428], ["Zr", 0.4351, 0.9736, 0.5929], ["O", 0.6935, 0.3469, 0.539], ["N", 0.3411, 0.4175, 0.7273], ["Zr", 0.9003, 0.3553, 0.9068], ["Zr", 0.4861, 0.5711, 0.7428], ["O", 0.2745, 0.5817, 0.6153], ["O", 0.0938, 0.1321, 0.4853], ["O", 0.0226, 0.8916, 0.8027], ["O", 0.0239, 0.9884, 0.8797], ["O", 0.0171, 0.2185, 0.9435], ["O", 0.5247, 0.2444, 0.7095], ["O", 0.3933, 0.9233, 0.7372], ["O", 0.259, 0.7628, 0.8936], ["Zr", 0.7746, 0.2768, 0.5966], ["Zr", 0.2379, 0.2135, 0.604], ["O", 0.273, 0.8216, 0.8034], ["O", 0.2426, 0.2286, 0.532], ["Zr", 0.6862, 0.0475, 0.7747], ["Zr", 0.0142, 0.5375, 0.5754], ["Zr", 0.9066, 0.6133, 0.8483], ["O", 0.0531, 0.1858, 0.5882], ["O", 0.0002, 0.4998, 0.8938], ["Zr", 0.8713, 0.9545, 0.845], ["O", 0.1413, 0.4078, 0.5657], ["Zr", 0.9613, 0.254, 0.794], ["Zr", 0.9613, 0.8225, 0.555], ["O", 0.5467, 0.9813, 0.6457], ["O", 0.5192, 0.3192, 0.8743], ["Zr", 0.7633, 0.5156, 0.538], ["O", 0.4228, 0.0374, 0.5268], ["O", 0.6536, 0.1012, 0.4966], ["N", 0.8354, 0.8245, 0.9655], ["O", 0.1279, 0.3161, 0.7828], ["Zr", 0.2088, 0.4787, 0.7929], ["O", 0.5672, 0.7361, 0.6354], ["O", 0.2767, 0.8629, 0.499], ["O", 0.4066, 0.3545, 0.9648], ["O", 0.2272, 0.3437, 0.6566], ["O", 0.8124, 0.8581, 0.5115], ["Zr", 0.0311, 0.2667, 0.5276], ["Zr", 0.3517, 0.3944, 0.8907], ["O", 0.5956, 0.8881, 0.5593], ["Zr", 0.6941, 0.6136, 0.6585], ["O", 0.0214, 0.5202, 0.8043], ["Zr", 0.2364, 0.7635, 0.6115], ["Zr", 0.937, 0.532, 0.7424], ["O", 0.8096, 0.6097, 0.792], ["Zr", 0.5196, 0.8334, 0.6903], ["O", 0.2537, 0.4987, 0.939], ["O", 0.4821, 0.0574, 0.8961], ["O", 0.8596, 0.1904, 0.5347], ["O", 0.8291, 0.7158, 0.6389], ["Zr", 0.255, 0.7575, 0.7374], ["Zr", 0.1398, 0.6163, 0.9118], ["Zr", 0.6906, 0.3573, 0.7247], ["O", 0.3815, 0.8819, 0.9768], ["O", 0.5615, 0.6454, 0.8091], ["O", 0.025, 0.1524, 0.7395], ["O", 0.7898, 0.5011, 0.7008], ["O", 0.4501, 0.8431, 0.8585], ["Zr", 0.7277, 0.7281, 0.919], ["O", 0.3874, 0.3498, 0.5988], ["Zr", 0.6153, 0.1734, 0.8907]]}, "definitions": "The barrier for holes is the channel's valence edge less the insulator's, and that for electrons is the insulator's conduction edge less the channel's. By our own rule, the glass's valence edge passes over one filled level for every 20 anions, which in oxides usually puts it 0.2 to 0.7 eV under the highest, and with nitrogen can put it further. Its conduction edge passes over up to as many empty levels that are spread over fewer than ten atoms.", "run_times": ["r²SCAN and HSE06 on the channel's crystal in our DFT code (8 atoms): 46 s on 16 vCPUs (Intel Xeon).", "melt, quench and vibrations of the glass with PET-MAD, 6 runs (99 atoms): 1,173 to 2,043 s each on 4 vCPUs (AMD EPYC, Intel Xeon).", "r²SCAN relaxation of the glass in our DFT code, 6 runs (99 atoms): 108 to 392 s each on 16 vCPUs (AMD EPYC).", "levels of the glass in our DFT code, once with HSE06 and twice with dielectric-dependent PBE0, 6 runs (99 atoms): 217 to 528 s each on 16 vCPUs (AMD EPYC, Intel Xeon).", "melt and quench of the insulator on the channel with PET-MAD, 10 runs (227 atoms): 546 to 1,511 s each on 16 vCPUs (AMD EPYC, Intel Xeon).", "r²SCAN relaxation of the stack in our DFT code, 10 runs (227 atoms): 198 to 579 s each on 16 vCPUs (AMD EPYC, Intel Xeon)."]}